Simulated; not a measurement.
{"formula": "RbTl2PuF6", "space_group": "P2_1/c", "property": "band gap", "method": {"name": "HSE06, without phonons or spin–orbit coupling", "program": "dft", "known_error": "We have no test on such magnets, and in our tests on four magnetic dioxides of actinides HSE06 missed the measured gap by 0.3 eV on average."}, "notes": ["Spin–orbit coupling, which is left out, may narrow this gap.", "In our tests on 202 insulators with thallium, it took 0.15 eV off the gap in the median, and up to 1.0.", "HSE06 with spin–orbit coupling isn't set up here for magnets.", "The remaining notes are on the crystal's structure and ground state.", "A partly filled 5f shell has several states in r²SCAN, and a calculation can end in one that is up to 0.1 eV per atom above the lowest, with another gap and another ranking of the magnetic orders.", "r²SCAN puts the filled 5f levels of plutonium too high and the empty ones too low, so the real gap may be much wider than r²SCAN's, as it was by 1.5 to 2 eV in our tests of three dioxides.", "The ground state's two gaps alone don't show whether spin–orbit coupling has inverted the bands.", "r²SCAN can choose the wrong magnetic order, or give one to a crystal that really has none."], "caution": "The crystal's structure or ground state is in some doubt; see the notes after the results.", "values": {"band_gap_eV": 2.82, "gap_type": "direct", "valence_top_at": "Γ", "conduction_bottom_at": "Γ", "least_direct_gap_eV": 2.82, "band_gap_with_spin_orbit_eV": null}, "structure": {"cell": {"a": 6.548, "b": 7.084, "c": 11.359, "beta": 124.75}, "sites": [["Rb", "2a", 0, 0, 0], ["Tl", "4e", 0.2203, 0.044, 0.7296], ["Pu", "2d", 0.5, 0, 0.5], ["F", "4e", 0.1705, 0.1488, 0.485], ["F", "4e", 0.2252, 0.7544, 0.4119], ["F", "4e", 0.3988, 0.0853, 0.2791]], "relaxed_in": "r²SCAN", "starting_structure": "a calculated one from the Alexandria database"}, "ground_state": {"method": "r²SCAN", "program": "dft", "energy_above_hull_meV_per_atom": 65, "band_gap_eV": 1.02, "band_gap_with_spin_orbit_eV": 0.45, "magnetic_order": "ferromagnetic", "kind_of_order_is_decided_in_this_method": false}, "notes_on_the_results": {"notes": ["Both edges belong to the majority spin.", "The remaining notes are on the crystal's structure and ground state.", "The ground state's moments on plutonium are the spins alone, without the orbital moments that spin–orbit coupling brings. The real moments on plutonium, and their order, may be quite different, or they may vanish.", "The magnetic order is undecided, since the lowest states are too close to rank with confidence."]}, "run_times": {"this_property": ["HSE06 single point with band energies (20 atoms, 24 k-points, bands at 4 k-points, spin-polarised): 16 min on 16 vCPUs (Intel Xeon).", "HSE06 single point with band energies (20 atoms, 24 k-points, bands at 4 k-points, spin-polarised): 6.3 min on 32 vCPUs (Intel Xeon).", "PBEsol+U single point, 2 runs (20 atoms, 8 k-points, spin-polarised): 38 to 67 s each on 4 vCPUs (Intel Xeon).", "PBEsol+U search for the lowest filling of the orbitals (20 atoms, 8 k-points, spin-polarised, light settings): 3.0 min on 4 vCPUs (Intel Xeon).", "Together these used 7.9 vCPU-hours."]}}